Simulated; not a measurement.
{"formula": "C9H18N2O3S", "space_group": "P-1", "property": "orbital make-up of the electronic states", "method": {"name": "r²SCAN+rVV10, with Löwdin's projections of the states", "program": "our DFT code", "known_error": "In our tests on 61 crystals, our DFT code and VASP agreed within 0.05 eV on a centre and 1 point on a share nine times in ten, but another choice of orbitals often changes a share by 10 to 60% of itself, and typically moves a centre by 0.1 eV, or by 0.3 for an early metal's d and 0.7 for a metal's p."}, "notes": ["Our DFT code projects the states on free atoms' orbitals, made orthogonal by Löwdin's method, and our own script averages over energy, so counts and shares are approximate.", "A shell's centre is the mean energy of the middle 80% of its filled states, over all its element's atoms, and its marks are the means around their 10% and 90% points. Its count includes its share of the bonds, so a formally empty shell has one too.", "Energies are from the valence-band top, and states are counted down to −12 eV. A shell may have gaps between its marks, so its centre is a mean and needn't be a level. Weight in a distant band can pull a mark far out, and the centre too.", "The shares of the highest filled and the lowest empty state are means over any states that are degenerate with them. Those within 0.3 eV can differ, since a flatter band nearby can outweigh that state.", "The rest of the states lies in shells that aren't named, such as most elements' outer s, or in no orbital, as between the atoms.", "The remaining notes are on the crystal's structure and ground state.", "In a crystal of molecules, the gap in r²SCAN+rVV10 was typically 35 to 45% narrower than by G₀W₀ in our tests."], "caution": "Some of these results are doubtful; see the notes after them.", "structure": {"cell": {"a": 8.131, "b": 8.265, "c": 9.445, "alpha": 104.06, "beta": 97.82, "gamma": 110.44}, "sites": [["C", "2i", 0.0176, 0.1366, 0.1969], ["C", "2i", 0.0776, 0.2214, 0.3676], ["C", "2i", 0.142, 0.6062, 0.8507], ["C", "2i", 0.1833, 0.9238, 0.8682], ["C", "2i", 0.2804, 0.2807, 0.424], ["C", "2i", 0.1836, 0.3219, 0.838], ["C", "2i", 0.2821, 0.7584, 0.4303], ["C", "2i", 0.4084, 0.7803, 0.8307], ["C", "2i", 0.4106, 0.6147, 0.8257], ["H", "2i", -0.0411, 0.6615, 0.5984], ["H", "2i", -0.0029, 0.8774, 0.5807], ["H", "2i", 0.05, 0.017, 0.1657], ["H", "2i", 0.0036, 0.5575, 0.8618], ["H", "2i", 0.0969, 0.2317, 0.1445], ["H", "2i", 0.0424, 0.2742, 0.8433], ["H", "2i", 0.1349, 0.696, 0.4059], ["H", "2i", 0.2189, 0.9911, 0.9894], ["H", "2i", 0.3248, 0.3356, 0.5463], ["H", "2i", 0.2657, 0.0156, 0.8156], ["H", "2i", 0.3189, 0.1656, 0.3894], ["H", "2i", 0.267, 0.3177, 0.9363], ["H", "2i", 0.2007, 0.2391, 0.7368], ["H", "2i", 0.3321, 0.8997, 0.501], ["H", "2i", 0.354, 0.3853, 0.3774], ["H", "2i", 0.3399, 0.6827, 0.4861], ["H", "2i", 0.4861, 0.4386, 0.1852], ["H", "2i", 0.5092, 0.902, 0.8223], ["O", "2i", 0.2598, 0.8467, 0.1846], ["O", "2i", 0.2761, 0.5542, 0.1721], ["O", "2i", 0.4563, 0.1643, 0.7052], ["N", "2i", 0.2396, 0.771, 0.8456], ["N", "2i", 0.2427, 0.5089, 0.8369], ["S", "2i", 0.3464, 0.7489, 0.2571]], "relaxed_in": "r²SCAN+rVV10", "starting_structure": "a measured one from the Crystallography Open Database"}, "values": {"filled_shells": {"C 2p": {"electrons_per_atom": 3.0, "centre_eV": -4.54, "lower_mark_eV": -8.4, "upper_mark_eV": -1.4}, "H 1s": {"electrons_per_atom": 0.7, "centre_eV": -4.99, "lower_mark_eV": -9.4, "upper_mark_eV": -2.1}, "O 2p": {"electrons_per_atom": 4.9, "centre_eV": -2.26, "lower_mark_eV": -6.0, "upper_mark_eV": -0.3}, "N 2p": {"electrons_per_atom": 3.0, "centre_eV": -5.82, "lower_mark_eV": -10.5, "upper_mark_eV": -1.5}, "S 3p": {"electrons_per_atom": 1.3, "centre_eV": -5.64, "lower_mark_eV": -6.3, "upper_mark_eV": -3.8}}, "shares_within_0.3_eV_of_the_valence_band_top_percent": {"O 2p": 96, "C 2p": 2, "the rest": 1}, "shares_within_0.3_eV_of_the_conduction_band_bottom_percent": {"C 2p": 52, "N 2p": 33, "H 1s": 6, "the rest": 8}, "shares_of_the_highest_filled_state_percent": {"O 2p": 96, "C 2p": 3, "the rest": 1}, "shares_of_the_lowest_empty_state_percent": {"C 2p": 51, "N 2p": 30, "H 1s": 8, "the rest": 10}}, "ground_state": {"method": "r²SCAN+rVV10", "program": "our DFT code", "energy_above_hull_meV_per_atom": 144, "magnetic_order": "none"}, "notes_on_the_results": {"notes": ["What a shell has below the lowest energy that is counted, as in the 2s bands of N, O and F, is left out, so its count can be short. That limit may run through a band here, so the marks and centres of N 2p may depend on it.", "The remaining notes are on the crystal's structure and ground state.", "The crystal's relaxation moved far from the starting structure.", "Its volume ends 7% smaller and its cell's c ends 8% shorter than in the measured structure from which it began. The calculation leaves out thermal and zero-point expansion."]}, "run_times": {"this_property": ["Our DFT code, r²SCAN+rVV10 single point with density of states (66 atoms, 48 k-points, 448-point k-mesh for the density of states): 2.3 min on 16 vCPUs (AMD EPYC)."]}}